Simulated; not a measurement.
{"fragment": "CHCHC(O)CHCHCCH", "formula": "C7H5O", "face": "Mo(110)", "about": "Part of a network of reactions for the thermal atomic layer deposition of Mo on itself. The slab was cut from the crystal at rev-vdW-DF2's lattice (a = 3.149 Å), and is 6.7 Å thick, with its lowest 50% of atoms held. In rev-vdW-DF2's tests of this slab with Cl, CO and an adatom, a finer k-mesh than the energies' moved an energy of adsorption by up to 0.03 eV (1.5%), a wider cell (where the site was the same) by 0.02 eV (0.8%), and more held layers by 0.02 eV (0.9%), where the percentages are of those energies' mean size. ", "method": "Plane-wave PAW DFT. rev-vdW-DF2 made the structures and vibrations, from starts that learned potentials proposed, and r²SCAN+rVV10, optB88-vdW and RPBE are single points on those structures. optB88-vdW is close kin to rev-vdW-DF2, so their agreement shows little, and RPBE has no dispersion, so it binds large fragments too weakly. A star marks what is adsorbed. Each fragment is alone in its cell on a clean face, where a film that grows is crowded and rough. Energies are electronic, with no zero-point energy unless they say so. The slab is Mo64, with its lowest 32 atoms held, in a cell of 1.12 nm² by 22.5 Å, with a dipole correction. Its k-mesh is 2×2 shifted for structures and 3×3 for energies, which are extrapolated from a Gaussian smearing of 0.2 eV. Each energy had a search for lower electronic states. rev-vdW-DF2's also tested for a magnet, and the other methods have spin only where it found one. Free molecules and solids were relaxed in rev-vdW-DF2 too, in cells and meshes of their own, and each method has one cutoff for them and the slab. Atoms count as bonded within 1.22 times the sum of their covalent radii plus 0.1 Å, and hollows of different stacking aren't told apart. Wavenumbers are with the slab held still, so by the reduced mass the stretch of a bond to one of its atoms is too low, by up to about half where that atom is much the lighter.", "search": "The learned potential PET-MAD relaxed 112 starts, which were made by docking it at random sites. It then tried 96 changes to the lowest. Another learned potential relaxed 144 more starts. DFT relaxed 5 of the proposed structures.", "known_errors": ["Against 9 binding energies of H, O and small molecules on Ru, Rh and Ir, derived from measurements, the mean absolute error was 0.33 eV (29% of the mean size) in rev-vdW-DF2, 0.49 (43%) in r²SCAN+rVV10, 0.33 (29%) in optB88-vdW and 0.29 (25%) in RPBE. In rev-vdW-DF2, all of them were too strong. RPBE's error is mostly that of NH₃ and two alkanes, which it binds too weakly or not at all. In rev-vdW-DF2, 7 differences between them of over 0.2 eV (0.61 on average) were 25% off, and 100% had the right sign. So rev-vdW-DF2 missed our pass mark (0.2 eV and 25%, with differences under 50% off and 85% right in sign). Trends between faces are barely tested. No measured case had a halogen, a precursor or a large ligand, or was on Mo or a compound.", "A random 75 early fragments were searched again, about three times as hard and from another seed. In rev-vdW-DF2 that found a state over 0.1 eV lower (3% of a mean formation energy) in 6 of them, by at most 0.8 eV. The larger ones among them had had about 50 to 65 starts on PET-MAD, where later ones have 112."], "first_starts_that_became_something_else_on_PET-MAD": {"cyclo[C(CH)CHCHC(O)CHCH]*": 3, "cyclo[C(O)CHCH(CCH)CHCH]*": 2, "CH2CHC(O)CHCCCH*": 1, "cyclo[C(CHCHCCH)(O)CHCH]*": 1, "others": 3}, "formation_energy_eV": {"reaction": "7 CH4(g) + H2O(g) → CHCHC(O)CHCHCCH* + 12.5 H2(g)", "rev-vdW-DF2": 4.39, "r²SCAN+rVV10": 5.08, "optB88-vdW": 4.55, "RPBE": 7.39, "range": "3.00 eV, 56% of their mean size (0.69 eV without RPBE)", "signs": "agree"}, "in_rev-vdW-DF2": {"bonded": "C to 3 Mo (×3); C to 1 Mo (×2); C to 2 Mo (×2); O to 2 Mo", "bonds_to_the_slab_Å": {"C1–Mo(s)": [2.19, 2.24, 2.29], "C3–Mo(s)": [2.15, 2.25, 2.26], "C4–Mo(s)": [2.26], "C6–Mo(s)": [2.6, 2.66], "C8–Mo(s)": [2.26], "O9–Mo(s)": [2.09, 2.19], "C10–Mo(s)": [2.42, 2.46], "C12–Mo(s)": [2.2, 2.25, 2.28]}, "own_bonds_Å": {"C1–C3": 1.44, "C3–C4": 1.45, "C4–C6": 1.45, "C6–C8": 1.43, "C8–O9": 1.38, "C8–C10": 1.47, "C10–C12": 1.49}, "bader_charge_e": -2.8, "bader_charges_e": {"C1": -0.6, "C3": -0.56, "C4": -0.14, "C6": -0.13, "C8": 0.38, "O9": -1.08, "C10": -0.22, "C12": -0.7}, "work_function_eV": {"clean": 4.84, "with_it": 4.24}, "d_band_centre_of_the_bonded_atoms_when_clean_eV": -0.21, "largest_move_of_a_slab_atom_Å": 0.24, "wavenumbers_cm-1": "191 208 258 267 308 312 348 384 395 422 428 464 478 516 532 552 626 696 711 731 778 814 820 869 970 973 1032 1056 1138 1207 1242 1279 1339 1395 2848 2968 2968 3039 3068", "poses_and_their_eV_above_it_on_the_structures_mesh": [["C to 3 Mo (×3); C to 1 Mo (×2); C to 2 Mo (×2); O to 2 Mo", 0.0], ["C to 3 Mo (×3); C to 1 Mo (×4); O to 1 Mo; H to 1 Mo", 0.16], ["C to 3 Mo (×3); C to 2 Mo (×3); C to 1 Mo; O to 2 Mo", 0.27], ["C to 3 Mo (×3); C to 1 Mo (×3); C to 2 Mo; O to 2 Mo; H to 1 Mo", 0.29], ["C to 3 Mo (×3); C to 1 Mo (×4); O to 2 Mo", 0.33]], "structure_Å": "C1 0.00 0.00 1.54; H2 -0.50 -0.12 2.52; C3 1.27 0.68 1.51; C4 2.20 1.44 2.33; H5 2.88 0.93 3.01; C6 2.18 2.88 2.35; H7 3.01 3.37 2.87; C8 1.05 3.70 2.03; O9 -0.14 3.08 1.74; C10 1.02 5.17 1.98; H11 1.65 5.67 2.73; C12 -0.26 5.80 1.55; H13 -0.83 6.30 2.36; Mo(s) -1.53 -0.88 0.08; Mo(s) 0.02 1.68 0.06; Mo(s) 1.23 -1.03 0.05; Mo(s) 2.91 1.51 0.19; Mo(s) 2.11 4.15 0.08; Mo(s) -0.94 4.15 0.12; Mo(s) 1.09 6.70 0.06; Mo(s) -1.64 6.76 0.06"}, "run_times": ["a search for a fragment's poses with the learned potential PET-MAD (77 atoms): 677 s on 16 vCPUs (Intel Xeon).", "relaxations with a learned potential, and not DFT (77 atoms): 16 s on one shared H100.", "rev-vdW-DF2 relaxation of a slab, 6 runs (64 to 77 atoms): 29 to 720 s each on 16 vCPUs (AMD EPYC, Intel Xeon).", "rev-vdW-DF2 single point on a slab, with a search for lower electronic states, 3 runs (64 to 77 atoms): 19 to 383 s each on 16 vCPUs (AMD EPYC, Intel Xeon).", "r²SCAN+rVV10 single point on a slab, with a search for lower electronic states, 2 runs (64 to 77 atoms): 123 to 141 s each on 16 vCPUs (AMD EPYC).", "optB88-vdW single point on a slab, with a search for lower electronic states, 2 runs (64 to 77 atoms): 37 to 115 s each on 16 vCPUs (AMD EPYC, Intel Xeon).", "RPBE single point on a slab, with a search for lower electronic states, 2 runs (64 to 77 atoms): 32 to 56 s each on 16 vCPUs (AMD EPYC).", "rev-vdW-DF2 force constants of an adsorbate by finite differences in the DFT code, 3 runs (77 atoms): 536 to 1,013 s each on 16 vCPUs (AMD EPYC, Intel Xeon)."]}